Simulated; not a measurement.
{"formula": "La5IrGe2N", "space_group": "Cmc2_1", "property": "Mössbauer parameters", "of": {"nucleus": "193Ir"}, "method": {"name": "r²SCAN", "program": "dft", "known_error": "These runs use the DFT code's usual PAW data, as the ground state did."}, "notes": ["The hyperfine field rests on the calculated magnetic order, leaves out its orbital and dipolar parts, which can be as large, and isn't given as a value. It has hardly been tested at this nucleus, and may be several times off.", "Spin–orbit coupling is left out, which can move the gradients at and beside Ir. In our tests it moved some heavy elements' by next to nothing, and Bi's in Bi₂Se₃ by over half.", "The gradients are those of the magnetic state, whose order, uneven filling of the orbitals or slight distortion can give a site a gradient or an asymmetry that the structure's symmetry forbids."], "caution": "The crystal's structure or ground state is in some doubt; see the notes after the results.", "values": {"sites": {"Ir": {"isomer_shift_mm_per_s": 2.37, "quadrupole_splitting_mm_per_s": -5.53, "Vzz_1e21_V_per_m2": -35.4, "asymmetry": 0.26, "Vzz_axis": "at 16° to its shortest bond (to Ge)", "contact_hyperfine_field_T": null}}}, "structure": {"cell": {"a": 4.69, "b": 17.943, "c": 11.038}, "sites": [["La", "4a", 0, 0.0268, 0], ["La", "4a", 0, 0.2636, 0.2768], ["La", "4a", 0, 0.3322, 0.5803], ["La", "4a", 0, 0.361, 0.97], ["La", "4a", 0, 0.4721, 0.2446], ["Ir", "4a", 0, 0.186, 0.9118], ["Ge", "4a", 0, 0.0917, 0.2779], ["Ge", "4a", 0, 0.1447, 0.6758], ["N", "4a", 0, 0.5001, 0.033]], "relaxed_in": "r²SCAN", "starting_structure": "a calculated one from the Alexandria database"}, "ground_state": {"method": "r²SCAN", "program": "dft", "energy_above_hull_meV_per_atom": 26, "magnetic_order": "ferromagnetic", "kind_of_order_is_decided_in_this_method": false}, "notes_on_the_results": {"notes": ["The parameters are for atoms at rest. Velocities are for the γ ray of 73 keV. The splitting has the sign of eQVzz, for the ground level's tabulated quadrupole moment Q of +751 mb (Stone, IAEA, INDC(NDS)-0833, 2021).", "At Ir the calculation gives a contact hyperfine field of −5.1 T, counted as positive along the crystal's net spin moment.", "By Löwdin's projections in the DFT code, Ir's d orbitals hold 8.07 electrons, and dxy + dx²−y² − (dxz + dyz)/2 − dz² is +0.08, with z along the axis of Vzz. These counts move charge from anions to cations, so they compare only between sites with like neighbours, and to about 0.03 electron. A positive imbalance makes Vzz more positive, but uneven p orbitals, which aren't counted, often outweigh it.", "The isomer shift is against Ir metal, from the density at the nucleus by a straight line that is fitted to the measured shifts of 7 sites. So few sites make the known error itself unsure, and five of them are complex ions, which we calculated in salts of our own choice.", "The remaining notes are on the crystal's structure and ground state.", "The magnetic order is undecided, since the lowest states are too close to rank with confidence. DFT often gives a metal weak moments that the real one lacks, so this one's may not be real."]}, "run_times": {"this_property": ["r²SCAN single point with electric field gradients (18 atoms, 450 k-points, spin-polarised): 9.1 min on 16 vCPUs (Intel Xeon).", "r²SCAN single point with electric field gradients on a coarser k-mesh as a check (18 atoms, 270 k-points, spin-polarised): 3.7 min on 16 vCPUs (Intel Xeon).", "r²SCAN single point (18 atoms, 270 k-points, spin-polarised): 3.9 min on 16 vCPUs (AMD EPYC).", "Together these used 4.5 vCPU-hours."]}}